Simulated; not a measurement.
{"property": "how strain changes a point defect's energies", "host": "B2 NiAl", "formula": "NiAl", "defect": "Cu on a site of Ni", "symbol": "Cu_Ni", "method": "Plane-wave PAW DFT, in a supercell of 128 sites with 6×6×6 k-points, Methfessel–Paxton smearing of 0.2 eV and the defect's own symmetry, at 0 K and without vibrations, dispersion or spin–orbit coupling. It started on that site and was rattled and relaxed, and no other site was searched. PBEsol relaxed the atoms to 0.005 eV/Å without strain, and to 0.01 at each strain of the series. r²SCAN and RPBE each moved the atoms again, without strain. Each method has its own lattice and elastic constants, and its cutoff's middle is 390 eV in PBEsol, 570 eV in r²SCAN and 390 eV in RPBE. Each relaxed cell was searched for lower electronic states of that symmetry. A strained one starts from the unstrained structure and magnetic order, so another form may come lower under strain. Dipoles come from the stress less the perfect supercell's, averaged over the defect's own symmetry.", "known_error": "On about 4×4×4 k-points the main method (PBEsol, or RPBE in Fe, Co and Ni) missed 63 measured volumes of solutes and vacancies in elemental metals by just over 25% of their mean size on average, with every clear sign right, which narrowly fails a mark that was set beforehand. It was worst in iron and for both vacancies that were checked, whose contractions came out about twice the measured ones. No compound was checked. The series' departures from straight lines depend on the k-mesh, and are unsure.", "definitions": "Strain and stress are positive in tension. The conventional cell's a lies along x and its b in the plane of x and y, and tensors are listed as xx, yy, zz, yz, xz and xy. The elastic dipole is minus the formation energy's slope in the strain, with the atoms' chemical potentials fixed. The relaxation volume is that energy's slope in the pressure, where 1 Å³ is 6.24 meV/GPa. It's the crystal's change of volume at a fixed number of sites. An atom's listed neighbours are only its nearest, and may leave out bonds that are over about a tenth longer. Under biaxial strain the crystal is a film on the named plane with a free face, and under uniaxial stress a bar along the named direction with free sides, both by linear elasticity.", "notes": [], "host_crystal": {"space_group": "Pm-3m", "a_b_c_Å": {"PBEsol": [2.862, 2.862, 2.862], "r²SCAN": [2.864, 2.864, 2.864], "RPBE": [2.916, 2.916, 2.916]}, "volume_per_atom_Å3": {"PBEsol": 11.72, "r²SCAN": 11.74, "RPBE": 12.4}, "bulk_modulus_GPa": {"PBEsol": 173, "r²SCAN": 176, "RPBE": 149}, "elastic_constants_in_PBEsol_GPa": {"C11": 225, "C12": 147, "C44": 128}}, "structure_in_PBEsol": {"point_group_within_0.04_Å": "m-3m", "in_words": "One Cu has 8 Al at 2.51 Å, and lies on a site of Ni, which in the perfect crystal has 8 neighbours at a mean 2.48 Å.", "nearest_atoms_Å": ["Cu 0.00 0.00 0.00", "Al 1.45 1.45 1.45", "Al -1.45 1.45 1.45", "Al -1.45 -1.45 1.45", "Al 1.45 1.45 -1.45", "Al -1.45 1.45 -1.45", "Al 1.45 -1.45 1.45", "Al -1.45 -1.45 -1.45", "Al 1.45 -1.45 -1.45"]}, "Bader_charges_and_volumes_in_PBEsol": "Cu -1.35 e and 16.4 Å³; the perfect host's Al +1.74 e and 6.2 Å³; the perfect host's Ni -1.74 e and 17.2 Å³", "elastic_dipole_eV": {"PBEsol": [2.1, 2.1, 2.1, 0.0, 0.0, 0.0], "r²SCAN": [2.2, 2.2, 2.2, 0.0, 0.0, 0.0], "RPBE": [2.1, 2.1, 2.1, 0.0, 0.0, 0.0]}, "relaxation_volume_Å3": {"PBEsol": 2.0, "r²SCAN": 2.0, "RPBE": 2.2}, "slopes_of_the_formation_energy": {"meV_per_%_of_biaxial_strain": {"(0 0 1)": {"PBEsol": -15, "r²SCAN": -16, "RPBE": -14}}, "meV_per_%_of_strain_under_uniaxial_stress": {"[1 0 0]": {"PBEsol": -5, "r²SCAN": -5, "RPBE": -4}}}, "agreement_of_the_methods": "Each of the defect's volumes and slopes has 3 methods. Of the 2 that aren't close to zero, they agree on every sign, and their range is a median 11% of the largest size.", "series_in_PBEsol": {"hydrostatic_pressure": {"volume_change_%": [-1.5, 0.0, 1.5], "pressure_GPa": [2.68, 0.0, -2.5], "defect": {"change_in_formation_energy_meV": [32, 0, -32], "mean_distance_from_Cu_to_its_8_nearest_Al_Å": [2.499, 2.511, 2.524]}}, "biaxial_strain_on_(0 0 1)": {"strain_%": [-2.0, -1.0, 0.0, 1.0, 2.0], "stress_GPa": [-3.42, -1.75, 0.0, 1.86, 3.87], "volume_change_per_unit_strain": 0.69, "defect": {"change_in_formation_energy_meV": [31, 14, 0, -15, -28], "mean_distance_from_Cu_to_its_8_nearest_Al_Å": [2.499, 2.505, 2.511, 2.517, 2.524]}}, "uniaxial_stress_along_[1 0 0]": {"strain_%": [-1.0, 0.0, 1.0], "stress_GPa": [-1.16, 0.0, 1.02], "volume_change_per_unit_strain": 0.21, "defect": {"change_in_formation_energy_meV": [4, 0, -5], "mean_distance_from_Cu_to_its_8_nearest_Al_Å": [2.509, 2.511, 2.513]}}}, "run_times": ["PBEsol relaxation, in the DFT code (128 atoms): 39 s on 32 vCPUs (AMD EPYC).", "PBEsol relaxation and search for lower states of the perfect supercell, in the DFT code (128 atoms): 56 s on 32 vCPUs (AMD EPYC).", "PBEsol relaxation and search for lower states, in the DFT code (128 atoms): 149 s on 32 vCPUs (AMD EPYC).", "PBEsol relaxations and searches for lower states under strain of the perfect supercell, in the DFT code, 3 runs (128 atoms): 116 to 393 s each on 32 vCPUs (AMD EPYC).", "PBEsol relaxations and searches for lower states under strain, in the DFT code, 3 runs (128 atoms): 167 to 633 s each on 32 vCPUs (AMD EPYC).", "r²SCAN relaxation and search for lower states of the perfect supercell, in the DFT code (128 atoms): 123 s on 32 vCPUs (AMD EPYC).", "r²SCAN relaxation and search for lower states, in the DFT code (128 atoms): 294 s on 32 vCPUs (AMD EPYC).", "RPBE relaxation and search for lower states of the perfect supercell, in the DFT code (128 atoms): 76 s on 32 vCPUs (AMD EPYC).", "RPBE relaxation and search for lower states, in the DFT code (128 atoms): 115 s on 32 vCPUs (AMD EPYC)."]}